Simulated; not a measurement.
{"formula": "Sc2TeSe", "space_group": "R3m", "property": "surface energy and work function", "of": {"face": "(1 0 -1 1)", "terminations": ["Te, with Sc at 0.79 Å beneath it as cut", "Se, with Sc at 1.34 Å beneath it as cut"]}, "method": {"name": "r²SCAN on a slab", "program": "dft", "known_error": "In our r²SCAN tests, work functions were 0.2 eV too low on average and up to 0.7 (37 faces of 16 crystals), and five elements' mean surface energies within 21% of measurement; compounds' are untested."}, "notes": ["The surface stress is rough: in our test on one face of a metal, it went from 0.8 to 1.9 N/m with the mesh and the thickness.", "The cut breaks 11.0 Sc–Se (2.68 to 2.74 Å) and 7.3 Sc–Te (2.95 to 2.99 Å) bonds per nm², for the two new faces together.", "The slab's two sides differ, so its energy and stress are their means, and any pair of numbers is in the order of the terminations.", "The slab is bare and stoichiometric. A learned potential (PET-OMat) chose its cut and starting positions, from which r²SCAN relaxed it, with its middle held. A reconstruction may have been missed, and no other thickness was tried.", "The values leave out spin–orbit coupling."], "caution": "The crystal's structure or ground state is in some doubt; see the notes after the results.", "values": {"mean_surface_energy_J_per_m2": 0.83, "work_function_eV": [4.03, 4.06], "mean_tensile_surface_stress_averaged_over_directions_N_per_m": 0.6, "outer_atoms_move_out_from_slab_middle_A": [{"Te": 0.15}, {"Se": -0.1}]}, "structure": {"cell": {"a": 3.899, "c": 20.664}, "sites": [["Sc", "3a", 0, 0, 0], ["Sc", "3a", 0, 0, 0.1879], ["Te", "3a", 0, 0, 0.4258], ["Se", "3a", 0, 0, 0.5966]], "relaxed_in": "r²SCAN", "starting_structure": "a calculated one from the Alexandria database", "slab": {"atoms": 20, "thickness_A": 16.7, "surface_cell": {"a": 3.9, "b": 7.25, "gamma": 105.6}}}, "ground_state": {"method": "r²SCAN", "program": "dft", "energy_above_hull_meV_per_atom": 43, "magnetic_order": "none"}, "notes_on_the_results": {"notes": ["Another cut of this face gives 1.01 J/m², as the mean of its two sides.", "The remaining notes are on the crystal's structure and ground state.", "The crystal lies 43 meV per atom above another structure of this formula, one built by analogy with a form of Sc₂CTe, in space group P6_3/mmc.", "The ground state's bands, in r²SCAN, touch or overlap only slightly, and that functional can close a real gap."]}, "run_times": {"this_property": ["The learned potential PET-OMat, first guess at the structure, which DFT may not use (4 atoms): 14 s on 4 vCPUs (AMD EPYC).", "The learned potential PET-OMat, screening and relaxations of candidate slabs, 3 runs (at most 112 atoms): from 29 s (1 face) to 80 s (12 faces) on 16 vCPUs (AMD EPYC), summing to 2.6 min.", "r²SCAN relaxation in a fixed cell, 4 runs (cell with vacuum): from 40 s to 73 s (both of those: 20 atoms, 50 k-points, 5 steps) on 16 vCPUs (AMD EPYC), summing to 3.8 min.", "r²SCAN single point, 4 runs (cell with vacuum): from 47 s (24 atoms, 84 k-points) to 84 s (20 atoms, 112 k-points) on 16 vCPUs (AMD EPYC), summing to 4.2 min.", "r²SCAN single point, 3 runs (4 atoms): from 82 s (2,100 k-points) to 88 s (2,352 k-points) on 4 vCPUs (AMD EPYC), summing to 4.2 min.", "Together these used 3.1 vCPU-hours.", "These runs were for 4 cuts of its faces together."]}}